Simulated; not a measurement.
{"formula": "YCrAl11", "space_group": "C2/m", "property": "altermagnetism and spin splitting", "method": {"name": "r²SCAN", "program": "dft", "known_error": "Its classing of a given order agreed with a second analysis for all 137 antiferromagnets in our tests, so it is as sure as the calculated order and structure."}, "notes": ["The remaining notes are on the crystal's structure and ground state.", "r²SCAN puts the magnetic metals Cr, Fe and Co too low in energy beside many of their compounds, so one that has been made can seem unstable, most of all where that element is among its competing phases.", "r²SCAN can give a metal moments that are too large, or that the real one lacks, and can choose the wrong order."], "values": {"is_altermagnet": false, "largest_spin_moment_within_a_sphere_μB": 2.12}, "structure": {"cell": {"a": 5.204, "b": 12.764, "c": 7.03, "beta": 111.35}, "sites": [["Y", "2a", 0, 0, 0], ["Cr", "2d", 0, 0.5, 0.5], ["Al", "2c", 0, 0, 0.5], ["Al", "4e", 0.25, 0.25, 0], ["Al", "8j", 0.1065, 0.392, 0.2234], ["Al", "8j", 0.194, 0.1731, 0.3603]], "relaxed_in": "r²SCAN", "starting_structure": "a calculated one from the Alexandria database"}, "ground_state": {"method": "r²SCAN", "program": "dft", "energy_above_hull_meV_per_atom": 48, "magnetic_order": "antiferromagnetic"}, "notes_on_the_results": {"notes": ["In the calculated order, spins are parallel out to 5.20 Å, and opposed in all of the Cr–Cr pairs at 6.89 Å and in none at 7.03 Å. The real crystal's pattern can be another.", "It isn't an altermagnet, since a translation takes one spin's atoms to the other's, which makes the two spins' bands the same at every k-point. None of the orders that were searched is one."]}}